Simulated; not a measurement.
{"formula": "La(BF4)3", "space_group": "P6_3/m", "property": "electronic permittivity and Born charges", "method": {"name": "HSE06 perturbation theory, with the ions held, on the structure from r²SCAN", "program": "dft", "known_error": "In our tests of HSE06 on 19 crystals without moments, the electronic permittivity was typically 2% from the measured one, and at worst 35% too low."}, "notes": ["The indices and the reflectance, at normal incidence, hold well below the gap and above the vibrations, and the polarisability is by Clausius and Mossotti's relation. A single permittivity is a mean over directions, and the single index and the reflectance follow from the mean electronic permittivity. The principal indices are listed lowest first, and the birefringence is their spread.", "Tensors have x along a and y in the plane of a and b, and a Born tensor is that of the atom at its site's listed position, with a row for each direction of the field. An element's sites are numbered in the structure's order.", "The structure's stability wasn't tested in HSE06.", "The remaining notes are on the crystal's structure and ground state.", "The gap of a halide in r²SCAN is typically 25 to 35% too narrow, by our tests."], "structure": {"cell": {"a": 9.113, "c": 5.895}, "sites": [["La", "2c", "1/3", "2/3", 0.25], ["B", "6h", 0.3846, 0.0935, 0.25], ["F", "6h", 0.0243, 0.4698, 0.25], ["F", "6h", 0.2161, 0.0152, 0.25], ["F", "12i", 0.1996, 0.7421, 0.5563]], "relaxed_in": "r²SCAN", "starting_structure": "a guess, made by putting other elements into another crystal's structure, and relaxing or resizing it with learned potentials"}, "values": {"electronic_permittivity": 1.87, "refractive_index": 1.37, "principal_refractive_indices": [1.362, 1.362, 1.382], "birefringence": 0.019, "reflectance_below_the_gap": 0.024, "electronic_polarisability_Å3_per_formula_unit": 11.4, "electronic_permittivity_tensor": [[1.86, 0, 0], [0, 1.86, 0], [0, 0, 1.91]], "born_charges_e": [{"site": "La", "mean": 3.95, "tensor": [[3.75, -0.17, 0], [0.17, 3.75, 0], [0, 0, 4.34]]}, {"site": "B", "mean": 2.49, "tensor": [[2.14, 0.16, 0], [-0.19, 2.72, 0], [0, 0, 2.61]]}, {"site": "F1", "mean": -1.0, "tensor": [[-0.95, -0.67, 0], [-0.46, -1.46, 0], [0, 0, -0.58]]}, {"site": "F2", "mean": -0.75, "tensor": [[-0.96, -0.26, 0], [-0.22, -0.75, 0], [0, 0, -0.55]]}, {"site": "F3", "mean": -1.03, "tensor": [[-1.04, -0.08, 0.66], [-0.08, -0.58, 0.07], [0.68, 0.04, -1.46]]}]}, "ground_state": {"method": "r²SCAN", "program": "dft", "energy_above_hull_meV_per_atom": 0, "magnetic_order": "none"}, "run_times": {"this_property": ["HSE06 single point (32 atoms, 12 k-points): 18 s on 16 vCPUs (AMD EPYC).", "HSE06 DFPT permittivity and Born charges with their ground state (32 atoms, 12 k-points, further k-points of its own for the field's response): 51 s on 32 vCPUs (AMD EPYC).", "Together these used 32 vCPU-minutes."]}}